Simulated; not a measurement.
{"formula": "LaNbN2", "space_group": "Pnma", "property": "optical response and colour of a metal", "method": {"name": "r²SCAN", "program": "dft", "known_error": "In our tests on 21 metals, its reflectance near 633 nm missed the measured one by 4 percentage points in the median, but by 19 to 28 in copper, TiN and AuAl₂, and in an earlier test by 38 in VN."}, "notes": ["The spectrum is that of independent particles, without local fields or spin–orbit coupling. The free electrons' damping isn't calculated, but taken as 0.1 eV. The transitions between bands are smeared by 0.1 eV, and their lifetimes, which would smooth peaks and dips, are left out.", "A reflectance is a flat surface's at normal incidence, and the colour is that of its mirror reflection in daylight. They and ε are means over polarisations. The film is free-standing and has that mean ε, and the sunlight is AM1.5G. The sphere is far smaller than the wavelength, and a value for a range is a mean over photon energy.", "r²SCAN misplaces the f levels of La, so the transitions from or to them are unreliable.", "The lowest plasmon is taken as the first energy at which ε₁ rises through zero with an ε₂ under 2, or under 5 if that zero is sharp. The strongest peak of energy loss can lie far higher."], "values": {"unscreened_plasma_energy_of_free_electrons_eV": 3.05, "least_unscreened_plasma_energy_over_polarisations_eV": 2.39, "polarisation_of_plasmon_and_onset": "along c", "lowest_plasmon_eV": 2.65, "interband_onset_eV": null, "width_of_clear_window_above_plasmon_eV": 0.0, "reflectance_percent": {"450 nm": 30, "550 nm": 42, "633 nm": 41, "650 nm": 41}, "permittivity_at_633_nm": {"ε1": 0.35, "ε2": 9.6}, "interband_ε2": {"0.5 eV": 65, "0.75 eV": 28, "1 eV": 22, "1.25 eV": 18, "1.5 eV": 16, "2 eV": 9.3, "3 eV": 8.2, "5 eV": 7.1}, "colour_CIELAB": {"L*": 70, "a*": -6, "b*": 12, "C*": 13}, "sunlight_absorbed_by_an_opaque_piece_percent": 52, "daylight_through_a_10_nm_film_percent": 45, "width_of_hyperbolic_range_eV": 0.0, "absorption_of_a_small_sphere_in_water_um2_per_um3": {"400 to 700 nm": 20, "700 to 1350 nm": 8.4}, "mean_interband_ε2_from_800_to_2500_nm": 26}, "structure": {"cell": {"a": 5.901, "b": 3.451, "c": 11.101}, "sites": [["La", "4c", 0.0789, 0.25, 0.1375], ["Nb", "4c", 0.4235, 0.25, 0.8914], ["N", "4c", 0.1652, 0.25, 0.7517], ["N", "4c", 0.2119, 0.25, 0.4823]], "relaxed_in": "r²SCAN", "starting_structure": "a calculated one from the Alexandria database"}, "ground_state": {"method": "r²SCAN", "program": "dft", "energy_above_hull_meV_per_atom": 11, "magnetic_order": "none"}, "notes_on_the_results": {"notes": ["The free electrons' plasma energy is 3.05 eV (2.4 along a, 3.0 along b and 3.6 along c). The plasmon is given for light polarised along c, where the crystal conducts best. With the transitions between bands, the lowest plasmon lies at 2.65 eV, where that polarisation's ε₁ rises through zero and ε₂, with the free electrons' part, is 3.8. With such a loss a zero counts only if its width is under a fifth of its energy, and this one's width is 0.48 eV. By axis, the lowest plasmons are: none under 8 eV (a zero at 0.87 eV is too damped) along a, none under 8 eV (a zero at 1.02 eV is too damped) along b and 2.65 eV along c.", "For light polarised along c, the ε₂ of the transitions between bands is already over 1 at 0.3 eV, the lowest energy that is looked at, so no onset is given. It is over 1 at the plasmon, so no clear window, in which it would stay under 1, opens there.", "At 633 nm, by axis, ε is 3.1 + 7.3i along a, 3.5 + 8.5i along b and −5.6 + 13i along c. Depending on the polarisation, it reflects 31% along a, 34% along b and 57% along c, a contrast of 26 points.", "Between 0.5 and 5 eV, a small sphere of it in water absorbs with its most prominent peak at 2.51 eV, where its cross-section for each volume is 32 μm² per μm³ and ε is −2.7 + 4.0i for the polarisation that absorbs most. The sphere's plasmon needs ε₁ near −3.5 and a small ε₂.", "From 1.75 eV to 2.64 eV, ε₁ is negative for one polarisation and positive for another, and that is the widest of several such stretches. But to count as hyperbolic it has to be larger in size than ε₂ in both, and no such range is 0.05 eV wide. Within that stretch it comes nearest at 2.47 eV, where ε is 5.4 + 6.5i along a, 4.5 + 11i along b and −3.7 + 4.4i along c."]}, "run_times": {"this_property": ["r²SCAN single point with independent-particle optics (16 atoms, 270 k-points, 135-point k-mesh for the optics, 208 bands, k·p interpolation between the k-points): 2.9 min on 4 vCPUs (AMD EPYC)."]}}